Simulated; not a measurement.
{"material": "amorphous SiO₂/largely crystalline HfO₂ with an oxide layer of 75% Sr and 25% Te", "family": "dipole layers between amorphous silica and largely crystalline hafnia", "design": {"dopant": "Te", "codopant": "Sr", "share": 75}, "added_cations_1e14_per_cm2": {"Sr": 5.44, "Te": 1.81}, "method": "Learned potentials made this structure. NEP89 quenched the two films, and PET-MAD relaxed them, and then, with every mass set to 25 u, melted the middle of the stack at 5000 K, held it at 3200 K for 4.5 ps, cooled it to 1400 K in 9 ps and then to 100 K, and relaxed it. r²SCAN in our DFT code at 500 eV (PAW, Γ point, dipole correction) then relaxed it for up to 12 steps, towards 0.12 eV/Å. Atoms tagged 0 stayed where the potentials put them, and those tagged 2 moved as one body. The undoped stacks' and crystalline oxides' values were calculated beforehand in our DFT code, with the same PAW files. A threshold shift is the vacuum step of a blank, which is the same stack with a layer of HfO₂, less this stack's.", "check_against_measurements": {"summary": "This method missed its check against measured shifts twice. At first, against the stack with no layer, only three of La, Al, Y, Mg and Sc had the right sign, where four were asked. The blank was brought in after that, and Ti, Ta, Sr and three lanthanides were tried, the last with Y standing in for them in the melt. Differences between layers were then 0.32 V off (root mean square), where 0.25 was allowed and predicting no change gives 0.44. Against the blank, ten of the 11 shifts were too negative, and two of the three measured as positive weren't reproduced. The most negative shift was about twice the largest reported for it, and for the four new elements with negative measured shifts, differences were no better than predicting none. So the check supports a large change's direction, and not its size. Most measured doses are unknown, and two values are inferred from abstracts. The other elements, and the gap, thickness and energy, are unchecked.", "properties": {"threshold shift": {"bar": "missed, with differences between layers 0.32 V off, where 0.25 was allowed and predicting no change gives 0.44, and two of three measured positive shifts not reproduced", "least_change_taken_as_resolved": "0.75 V"}}}, "limits": "There is no silicon channel, gate metal or fixed charge, and the layer was put at the interface by hand. The potentials have no explicit long-range electrostatics. PET-MAD's energies favour large dipoles more than r²SCAN's do, so it probably exaggerates differences between layers. The slab's free faces can set its gap. The melt's height is fixed by an assumed volume for each oxide, which the added thickness mostly repeats.", "zero_of_the_shifts": "The blank only adds HfO₂ to HfO₂, which should shift nothing, yet its vacuum step lies 0.26 ± 0.05 V from that of the stack with no layer, for an unknown cause. So the zero of these shifts is unsure by about that much, and those from the blank were mostly more negative than the measured ones.", "cells": 128, "threshold_shift_V": {"mean": -1.175, "standard_error": 0.09}, "added_thickness_angstrom": {"mean": 2.79, "standard_error": 0.022}, "slab_gap_r2SCAN_plus_HSE06_opening_eV": {"mean": 4.44, "standard_error": 0.047}, "energy_per_cation_from_crystalline_oxide_eV": {"mean": -0.964, "standard_error": 0.034}, "single_cells_shifts_V": [-0.8, -0.8, -0.87, -2.79, -2.03, -0.72, -1.77, -1.6, -1.25, -1.81, -1.47, -2.55, -1.84, -1.31, -1.43, -0.69, -3.27, -2.55, 0.23, 0.71, -1.68, -0.87, 0.19, -1.87, 0.32, 0.26, -1.68, -1.66, 0.76, -3.46, -1.23, -0.94, -1.96, -0.12, -0.57, -1.35, -2.54, -0.63, 0.98, -1.34, -1.02, -2.72, -1.64, -1.01, -1.9, -0.03, 0.52, -0.98, -0.34, -2.87, -0.59, -1.17, -0.54, -2.56, 0.29, -2.23, -1.63, -1.25, -0.73, -2.01, -2.76, 1.92, -0.74, -0.64, -1.14, -1.23, -1.89, -1.4, -1.47, -1.65, -3.33, -1.33, 0.89, -0.33, -0.25, -0.37, 0.08, -0.06, -1.34, -1.35, -2.9, 0.85, -0.77, -2.58, -2.34, -0.87, -1.38, 0.23, -1.34, -1.37, 0.03, -2.73, 0.18, 0.03, -0.39, -0.68, -0.56, -1.23, -2.16, -2.38, -1.94, -2.88, -0.93, -0.12, -0.07, -2.37, -1.88, -2.38, -1.97, -1.44, -1.49, -1.24, -1.3, -1.7, -1.16, -0.42, -1.16, -2.73, -1.28, -2.28, -0.35, -0.85, -0.65, -1.2, -0.3, -1.2, -1.85, -0.13], "report": "Means over 128 cells, each ± its standard error. Learned potentials melted, quenched and relaxed them, and r²SCAN relaxed their middles further.\nThreshold shift from the blank: −1.18 ± 0.09 V. Single cells scatter by 1.02 V, with quartiles of −1.86, −1.24 and −0.55 V.\nThat is a dipole of −0.43 ± 0.03 D for each added cation, counted positive where the hafnia's side is positive.\nFrom the stack with no layer, the shift would be −0.91 ± 0.10 V. The check against measurements didn't settle which zero is better.\nFormal ionic charges on the same atoms, with no electronic screening, would give −4.97 ± 0.42 V from the blank.\nIn 4 of the cells, HSE06 at fixed atoms moves the shift by −0.03 ± 0.02 V. That isn't included.\nMeasured with Sr alone, in other stacks: the most negative of five caps of unknown dose (Kirsch et al., Applied Physics Letters, 2008), whose shifts were 0.25 to 0.6 V in size (Sivasubramani et al., VLSI Symposium 2007).\nNo measured shift was compared for Te.\nSr: effective coordination number 5.3, with Sr–O bonds of 2.53 Å. Of its oxygens, 47% also bind Si and 55% Hf. Its depths have a standard deviation of 2.3 Å.\nTe: effective coordination number 3.2, with Te–O bonds of 1.92 Å. Of its oxygens, 26% also bind Si and 49% Hf. Its depths have a standard deviation of 1.4 Å.\nAgainst the stack with no layer, Si–O–Si bridges change by −1.0 ± 0.2 a cell, and oxygens on just one Si by +2.2 ± 0.4. Against the blank, whose HfO₂ itself opens about two bridges, they change by +1.1 ± 0.2 and −1.9 ± 0.4.\nCells with an O–O bond: 1.\nThickness added to the stack with no layer: +2.79 ± 0.02 Å. The melt was held 2.79 Å taller, by an assumed 38.4 Å³ for each added cation with its oxygen, so this thickness mostly repeats an input.\nGap of the whole slab: 4.44 ± 0.05 eV, against 5.09 in the blank. It is r²SCAN's mean of 3.39 eV, plus the 1.05 eV that HSE06 adds in 4 of the cells.\nIn r²SCAN the highest filled state lies 92% on O, with 27% in the two unmelted outer layers. In r²SCAN the lowest empty state lies 49% on O, 31% on Te, 10% on Hf, 6% on Si, with 20% in the two unmelted outer layers. A state's shares are as our DFT code divides it among the atoms, and another division would give other shares.\nEnergy to take in a cation from SrO (space group 225, relaxed in r²SCAN in VASP) and TeO₂ (space group 61, relaxed in r²SCAN in VASP): −0.96 ± 0.03 eV. It includes what the fast quench leaves in the glass.\nr²SCAN's root mean square force on the melted atoms was 0.30 eV/Å before it relaxed them. The largest force left in a cell has a median of 0.10 eV/Å, and is at most 1.73.", "run_times": ["melt and quench of 2 cells with the learned potential PET-MAD, 64 runs (162 atoms): 2,706 to 5,179 s each on 4 vCPUs (AMD EPYC, Intel Xeon).", "r²SCAN relaxation in our DFT code, 128 runs (162 atoms): 121 to 1,333 s each on 16 vCPUs (AMD EPYC, Intel Xeon).", "HSE06 single point in our DFT code, 4 runs (162 atoms): 609 to 1,243 s each on 16 vCPUs (AMD EPYC, Intel Xeon)."]}